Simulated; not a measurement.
{"formula": "Bi2S3", "space_group": "R-3m", "property": "band gap under pressure", "method": {"name": "r²SCAN+rVV10, from cells of slightly less and more volume with the shape and atoms relaxed, at 0 K", "program": "dft", "known_error": "In our tests of r²SCAN on nine mostly stiff crystals without moments, the gap's dE/d ln V was on average 1.0 eV from the measured one and its dE/dP 7 meV per GPa, though a soft crystal's error per GPa can be many times that."}, "notes": ["Its molecules, chains or layers are only weakly bound to one another, so the modulus, and any slope per GPa, is rough.", "The remaining notes are on the crystal's structure and ground state.", "The ground state's two gaps alone don't show whether spin–orbit coupling has inverted the bands.", "Without spin–orbit coupling, the gap in r²SCAN+rVV10 of a compound of Pb, Bi or Po can be far wider than the real one, as it is in PbTe and Bi₂Te₃.", "With spin–orbit coupling a gap in r²SCAN+rVV10 is usually too narrow, unless the bands are inverted, so it needn't be nearer the real one than the gap without."], "caution": "Some of these results are doubtful; see the notes after them.", "values": {"gap_slope_with_pressure_meV_per_GPa": -141, "gap_slope_with_log_volume_eV": 4.38, "least_direct_gap_slope_with_log_volume_eV": 4.38, "hydrostatic_bulk_modulus_GPa": 31.1}, "measured": ["Measured on Bi2S3 (Pnma): bulk modulus 36.6 GPa.", "Measured on Bi2S3 (Pnma): bulk modulus 36.6 GPa (pressure-volume equation of state)."], "structure": {"cell": {"a": 4.017, "c": 28.092}, "sites": [["Bi", "6c", 0, 0, 0.3997], ["S", "3a", 0, 0, 0], ["S", "6c", 0, 0, 0.216]], "relaxed_in": "r²SCAN+rVV10", "starting_structure": "a guess, made by putting other elements into another crystal's structure, and relaxing or resizing it with learned potentials"}, "ground_state": {"method": "r²SCAN+rVV10", "program": "dft", "energy_above_hull_meV_per_atom": 33, "band_gap_eV": 0.98, "band_gap_with_spin_orbit_eV": 0.37, "magnetic_order": "none"}, "notes_on_the_results": {"notes": ["With 2% less and more volume (steps of 0.02 in ln V), and the shape and atoms relaxed, the pressure changes by +0.70 and −0.55 GPa, which is a bulk modulus of 31.1 GPa. Each 1% of volume changes a by 0.14% and c by 0.72%.", "The r²SCAN+rVV10 gap changes by −89 meV when squeezed and by +86 meV when stretched, so dE/d ln V is 4.38 eV and dE/dP is −140.6 meV per GPa.", "The gap stays direct, so the least direct gap has nearly the same slope.", "Spin–orbit coupling more than halves the gap in r²SCAN+rVV10, so these values, which leave it out, may be far off.", "The remaining notes are on the crystal's structure and ground state.", "The crystal lies 33 meV per atom above another structure of this formula, a measured one (COD 9003474) in space group Pnma."]}, "run_times": {"this_property": ["r²SCAN+rVV10 relaxation in a fixed cell, 7 runs (5 atoms, 392 k-points): from 5 s (1 step) to 10 s (4 steps) on 16 vCPUs (AMD EPYC), summing to 50 s.", "r²SCAN+rVV10 single point with band energies, 3 runs (5 atoms): from 7 s (100 k-points, bands at 41 k-points) to 9 s (242 k-points, bands at 41 k-points) on 4 vCPUs (AMD EPYC), summing to 24 s.", "Together these used 15 vCPU-minutes."]}}